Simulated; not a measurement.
{"material": "amorphous Si₇₉Sr₂₁ oxide", "family": "silicate glasses and oxynitrides", "design": {"base": "Si", "second": "Sr", "second_percent": 21, "third": null, "third_percent": 0, "fourth": null, "fourth_percent": 0, "nitrogen": 0}, "nominal_atomic_percent": {"O": 64.16, "Si": 28.32, "Sr": 7.53}, "method": "One cell of this glass, which learned potentials quenched from the melt and DFT then relaxed. One cell's values scatter about the glass's. Springs kept the hot anions from pairing. So fast a quench leaves more disorder than a real glass has, and the composition may really crystallise or unmix. VASP then calculated the cells in r²SCAN+rVV10 at one k-point, without spin. A cell counts as relaxed if no force is over 0.15 eV/Å. A learned potential proposes how the ions follow a strain or a field, and directions in which it slides are pinned. That can leave one cell's modulus a fifth too high. The moduli are Voigt's averages, an upper bound. Neighbours are counted within 1.32 times the cation's usual distance to its three nearest anions, and their means are over the cations. The mean bond length averages each kind of bond's median. The formation energy is from the elements' crystals and molecules, whose runs had their own cutoff and k-meshes, with no correction. The electrons' responses are plain r²SCAN's. The spectrum is of independent electrons on a finer mesh, with the empty bands raised by HSE06's shift. Tauc's line is fitted where α is 30,000 to 200,000 per cm, and no gap is given where it ends well below the cells' lowest transitions. The index is at 633 nm, from ε∞ in a finite field, with that spectrum's dispersion.", "check_against_measurements": {"summary": "Against measurements on dense films and bulk glasses of oxides and oxynitrides, this method's mean error, and its root-mean-square error in a change, were: density 1% low and 5% (45 cases); Young's modulus 18% low and 21% (29 cases); index 1% high and 3% (34 cases); dielectric constant κ 3% low and 37% (76 cases); Tauc gap 13% low and 23% (31 cases, and 1 with no value). Over amorphous materials of all sorts, they were 1% high and 2% for 50 bond lengths, and 1% high and 13% for 53 coordination numbers. No formation energy or thermal conductivity was compared.", "properties": {"density": {"bar": "met", "least_change_taken_as_resolved": "12%"}, "Young's modulus": {"bar": "missed, with an error in a change of 21% (23% among films), against a bar of 11% and 64% for predicting no change", "least_change_taken_as_resolved": "26%"}, "refractive index": {"bar": "missed, with an error in a change of 4.1% among films, against a bar of 3.5% and 19% for predicting no change", "least_change_taken_as_resolved": "7%"}, "dielectric constant κ": {"bar": "missed, with an error in a change of 37% (45% among films), against a bar of 15% and 90% for predicting no change", "least_change_taken_as_resolved": "57%"}, "Tauc gap": {"bar": "missed, with an error in a change of 23%, against a bar of 9% and 39% for predicting no change", "least_change_taken_as_resolved": "26%"}, "mean bond length": {"bar": "missed, with an error in a change of 2.7% among films, against a bar of 2% and 22% for predicting no change", "least_change_taken_as_resolved": "4%"}, "mean coordination number": {"bar": "missed, with an error in a change of 13% (15% among films), against a bar of 10% and 69% for predicting no change", "least_change_taken_as_resolved": "17%"}}}, "atoms_in_the_cell": {"O": 63, "Si": 28, "Sr": 7}, "density_g_per_cm3": 2.691, "youngs_modulus_gpa": 53.537, "mean_coordination": 4.486, "mean_bond_length_angstrom": 1.914, "formation_energy_ev_per_atom": -3.057, "static_dielectric_constant": 5.877, "refractive_index": 1.521, "tauc_gap_ev": 6.662, "bulk_modulus_gpa": 38.318, "shear_modulus_gpa": 21.125, "electronic_dielectric_constant": 2.283, "hse06_gap_between_levels_at_gamma_ev": 5.08, "failures": [], "structure_from_the_learned_potential": {"cubic_cell_side_angstrom": 11.486, "positions_angstrom": {"O": [[0.063, 5.214, 2.008], [1.017, 10.007, 1.426], [5.153, 3.126, 9.452], [10.857, 2.866, 4.134], [1.319, 6.992, 4.418], [0.819, 1.917, 9.635], [2.772, 6.727, 6.701], [4.48, 9.324, 7.074], [6.854, 8.823, 2.976], [2.685, 7.091, 0.278], [7.149, 1.367, 9.512], [8.24, 10.177, 4.656], [5.47, 5.664, 3.145], [3.463, 11.348, 5.657], [7.713, 10.395, 10.548], [9.317, 8.021, 3.631], [5.491, 0.088, 11.072], [6.605, 4.208, 1.303], [7.936, 1.952, 1.193], [9.185, 1.14, 3.338], [11.294, 10.259, 8.115], [10.834, 10.155, 3.543], [6.015, 10.601, 8.634], [2.706, 3.378, 8.586], [11.112, 3.488, 11.427], [7.542, 4.098, 9.669], [7.405, 6.666, 4.547], [1.39, 10.497, 10.275], [2.678, 2.777, 2.703], [10.275, 10.748, 10.5], [6.369, 4.126, 5.112], [6.887, 8.208, 7.679], [1.92, 1.8, 5.053], [9.124, 7.149, 9.302], [8.423, 3.626, 3.139], [0.786, 11.058, 5.817], [10.75, 6.266, 11.305], [6.741, 2.835, 7.391], [8.169, 5.061, 6.795], [3.182, 8.808, 4.927], [2.133, 3.105, 0.05], [8.927, 10.952, 1.308], [3.314, 4.406, 5.449], [3.384, 1.159, 9.879], [9.39, 8.564, 0.1], [5.353, 6.398, 0.499], [4.4, 2.175, 0.751], [10.262, 9.21, 5.911], [11.422, 8.373, 9.939], [7.576, 6.613, 1.919], [5.088, 6.393, 5.64], [3.089, 11.403, 0.616], [3.638, 4.737, 1.287], [6.849, 0.036, 2.848], [4.917, 8.209, 9.387], [1.202, 8.597, 6.682], [9.101, 4.515, 0.838], [4.524, 5.107, 7.791], [2.126, 0.944, 7.622], [3.746, 5.336, 10.158], [8.53, 2.657, 5.514], [0.661, 0.992, 0.575], [5.526, 10.22, 4.742]], "Si": [[8.203, 0.656, 2.137], [7.817, 7.537, 3.221], [0.738, 2.385, 11.182], [3.205, 3.174, 1.263], [9.703, 9.484, 4.349], [8.058, 3.548, 1.56], [10.68, 4.873, 0.723], [2.045, 0.604, 6.059], [4.037, 4.179, 9.031], [7.545, 3.715, 6.288], [6.603, 11.39, 9.902], [9.302, 2.633, 4.095], [6.843, 10.208, 3.824], [0.131, 9.806, 6.604], [3.766, 5.945, 0.214], [5.649, 9.045, 8.223], [2.1, 7.741, 5.572], [6.76, 2.897, 9.05], [6.213, 5.716, 1.7], [3.884, 5.566, 6.359], [2.279, 1.845, 8.931], [6.11, 5.67, 4.642], [4.122, 0.873, 11.298], [10.086, 7.503, 10.489], [11.44, 9.999, 9.695], [1.531, 11.031, 0.372], [4.192, 9.886, 5.612], [9.048, 10.153, 11.389]], "Sr": [[1.194, 4.362, 4.06], [8.813, 7.261, 6.849], [6.803, 6.351, 9.498], [2.644, 7.814, 9.351], [4.248, 2.426, 4.529], [0.386, 0.739, 3.228], [0.783, 7.705, 2.048]]}}, "structure_relaxed_by_dft": {"cubic_cell_side_angstrom": 11.41, "positions_angstrom": {"O": [[0.142, 5.139, 1.932], [0.946, 9.861, 1.348], [5.209, 3.235, 9.523], [10.747, 2.938, 4.056], [1.225, 6.93, 4.443], [0.884, 1.837, 9.527], [2.76, 6.688, 6.683], [4.362, 9.315, 7.045], [6.819, 8.738, 2.893], [2.612, 7.075, 0.278], [7.076, 1.313, 9.515], [8.186, 10.072, 4.602], [5.456, 5.645, 3.094], [3.431, 11.286, 5.473], [7.677, 10.264, 10.501], [9.32, 7.996, 3.496], [5.494, 0.02, 11.143], [6.538, 4.179, 1.21], [7.893, 1.919, 1.178], [9.06, 1.165, 3.398], [11.151, 10.249, 8.045], [10.777, 10.204, 3.495], [5.899, 10.517, 8.649], [2.795, 3.258, 8.465], [11.041, 3.449, 11.247], [7.678, 3.99, 9.651], [7.436, 6.6, 4.459], [1.403, 10.445, 10.169], [2.589, 2.725, 2.7], [10.216, 10.698, 10.469], [6.298, 4.116, 5.106], [6.806, 8.213, 7.541], [1.893, 1.89, 5.138], [9.038, 7.129, 9.214], [8.238, 3.607, 3.137], [0.782, 11.014, 5.767], [10.693, 6.195, 11.168], [6.671, 2.798, 7.404], [7.885, 5.151, 6.904], [3.118, 8.726, 4.871], [2.137, 3.042, 0.025], [8.865, 10.856, 1.358], [3.347, 4.417, 5.382], [3.478, 1.12, 9.864], [9.373, 8.483, 0.137], [5.272, 6.359, 0.452], [4.386, 2.149, 0.835], [10.219, 9.147, 5.816], [11.34, 8.332, 9.83], [7.556, 6.553, 1.819], [5.091, 6.418, 5.591], [3.044, 11.311, 0.682], [3.561, 4.716, 1.298], [6.763, 0.033, 2.841], [4.867, 8.071, 9.291], [1.191, 8.561, 6.692], [9.084, 4.456, 0.881], [4.542, 5.081, 7.742], [2.267, 0.776, 7.605], [3.593, 5.296, 10.079], [8.52, 2.8, 5.565], [0.633, 0.965, 0.563], [5.496, 10.065, 4.718]], "Si": [[8.134, 0.648, 2.161], [7.82, 7.476, 3.119], [0.74, 2.333, 11.062], [3.157, 3.145, 1.277], [9.671, 9.451, 4.258], [7.978, 3.518, 1.528], [10.645, 4.812, 0.669], [2.056, 0.607, 6.025], [4.03, 4.16, 8.986], [7.428, 3.753, 6.33], [6.543, 11.26, 9.911], [9.192, 2.683, 4.094], [6.785, 10.1, 3.775], [0.12, 9.77, 6.556], [3.685, 5.917, 0.205], [5.558, 8.981, 8.161], [2.048, 7.686, 5.564], [6.776, 2.856, 9.07], [6.168, 5.69, 1.627], [3.902, 5.565, 6.316], [2.368, 1.74, 8.876], [6.095, 5.66, 4.591], [4.13, 0.828, 11.324], [10.019, 7.452, 10.398], [11.357, 9.963, 9.616], [1.499, 10.927, 0.366], [4.133, 9.807, 5.545], [9.008, 10.068, 11.36]], "Sr": [[1.203, 4.378, 4.059], [8.748, 7.302, 6.775], [6.77, 6.197, 9.245], [2.575, 7.791, 9.275], [4.221, 2.407, 4.5], [0.422, 0.85, 3.223], [0.774, 7.612, 2.018]]}}, "run_times": ["melt and quench on the learned potential PET-MAD-S 1.6 (with VASP's single points, to correct its pressure), 4 runs (98 to 100 atoms): 6,036 to 11,484 s each on 4 vCPUs (AMD EPYC, Intel Xeon).", "r²SCAN+rVV10 relaxation in VASP, 6 runs (98 to 100 atoms): 218 to 682 s each on 16 vCPUs (AMD EPYC, Intel Xeon).", "r²SCAN response to a field in VASP, 4 runs (98 to 100 atoms): 989 to 2,198 s each on 16 vCPUs (AMD EPYC, Intel Xeon).", "r²SCAN response to a field in VASP (again, by damped steps, as the Born charges had missed their sum rule), 2 runs (98 to 100 atoms): 2,318 to 2,405 s each on 16 vCPUs (AMD EPYC).", "r²SCAN+rVV10 force constants in VASP, 4 runs (98 to 100 atoms): 429 to 1,066 s each on 16 vCPUs (AMD EPYC, Intel Xeon).", "r²SCAN+rVV10 elastic constants in VASP, 6 runs (98 to 100 atoms): 647 to 1,234 s each on 16 vCPUs (AMD EPYC, Intel Xeon).", "HSE06 levels in VASP, 4 runs (98 to 100 atoms): 164 to 290 s each on 16 vCPUs (AMD EPYC, Intel Xeon).", "r²SCAN optical spectrum in VASP, 4 runs (98 to 100 atoms): 435 to 725 s each on 16 vCPUs (AMD EPYC).", "melt and quench on the learned potential PET-MAD-S 1.6, 2 runs (100 atoms): 4,538 to 4,678 s each on 4 vCPUs (Intel Xeon)."]}